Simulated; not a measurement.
{"formula": "KInS2", "space_group": "C2/c", "property": "relaxed structure and ground state", "method": {"name": "optB86b-vdW", "program": "VASP 6.6.1", "in_general": "The crystal is relaxed with density functional theory in VASP, a plane-wave PAW code, using optB86b-vdW, a nonlocal van der Waals functional, with spin. DFT starts from a learned potential's guess (PET-MAD or PET-OMat) where that lies near the starting structure, and from the starting structure too where the guess goes far. A few collinear magnetic orders are tried wherever a moment survives, and the relaxation keeps the starting symmetry unless such an order lowers it. All this is at 0 K, for perfectly ordered crystals, without zero-point energy, spin–orbit coupling or a Hubbard U. VASP gives the energies, forces and stresses, and our own optimiser moves the atoms and the cell, with the stress corrected for the finite cutoff."}, "values": {"volume_Å3_per_atom": 27.94, "density_g_per_cm3": 3.24, "formation_energy_eV_per_atom": -1.011, "band_gap_eV": 2.09, "least_direct_gap_eV": 2.09, "magnetic_order": "none"}, "structure": {"cell": {"a": 11.012, "b": 11.011, "c": 15.01, "beta": 100.7}, "sites": [["K", "8f", 0.0344, 0.1884, 0.3827], ["K", "8f", 0.2172, 0.439, 0.1208], ["In", "8f", 0.1, 0.1877, 0.6537], ["In", "8f", 0.1485, 0.4361, 0.8466], ["S", "4e", 0, 0.4268, 0.25], ["S", "4e", 0, 0.9496, 0.25], ["S", "8f", 0.0499, 0.3125, 0.9502], ["S", "8f", 0.2005, 0.0627, 0.5511], ["S", "8f", 0.2384, 0.1884, 0.2494]], "relaxed_in": "optB86b-vdW", "starting_structure": "a measured one from the Crystallography Open Database", "before_relaxation": {"space_group": "C2/c", "cell": {"a": 11.003, "b": 10.995, "c": 15.021, "beta": 100.6}, "sites": [["K", "8f", 0.0342, 0.1874, 0.384], ["K", "8f", 0.2168, 0.4382, 0.1165], ["In", "8f", 0.1004, 0.1885, 0.6552], ["In", "8f", 0.1478, 0.4361, 0.8448], ["S", "4e", 0, 0.4284, 0.25], ["S", "4e", 0, 0.9487, 0.25], ["S", "8f", 0.0485, 0.3129, 0.9464], ["S", "8f", 0.2017, 0.0643, 0.5557], ["S", "8f", 0.2403, 0.1879, 0.2494]]}}, "measured": ["Measured at an unlisted temperature: a = 11.003 Å, b = 10.995 Å, c = 15.021 Å and β = 100.60° (Eisenmann and Hofmann, Zeitschrift für Kristallographie 195, 318, 1991; COD 8104474). The relaxed volume is 0.1% larger. In the measured cell, the relaxed fractional coordinates put every atom within 0.07 Å of its measured place."], "notes_on_the_results": {"notes": ["Relaxed KInS₂: space group C2/c, 32 atoms in the primitive cell, 27.94 Å³ per atom, 3.24 g/cm³", "Neighbours: K1 has 6 S at 3.14 to 3.28 Å [distorted KS₆ trigonal prism]. K2 has 6 S (1 at 3.18, 1 at 3.19 and 4 at 3.35 Å) [distorted KS₆ trigonal prism; 2 more S at 4.01 to 4.05 Å]. In1 and In2 have 4 S at 2.47 to 2.49 Å [InS₄ tetrahedron, angles 104 to 113°]. S1, S2 and S5 have 2 In at 2.48 to 2.49 Å (105° apart) and 4 K at 3.27 to 3.35 Å. S3 and S4 have 2 In at 2.47 to 2.48 Å (103 to 105° apart) and 2 K at 3.14 to 3.19 Å. The shortest K–In distance is 3.86 Å, In–In 3.87 Å and K–K 3.88 Å.", "Formation energy: −1.011 eV per atom, from bcc K (space group Im-3m), tetragonal In (space group I4/mmm) and orthorhombic S₈ (space group Fddd).", "Magnetism: no moments survive from a start with parallel spins.", "Band gap (optB86b-vdW): 2.09 eV, direct, at Γ. The valence bands are as high at a point near k = (0.12, 0.13, −0.04), to within 0.01 eV. Here k is in the reciprocal axes of the conventional cell."]}, "run_times": {"this_calculation": ["The learned potential PET-MAD, first guess at the structure, which DFT may not use (32 atoms): 13 s on 4 vCPUs (AMD EPYC).", "VASP, optB86b-vdW single point, 2 runs (32 atoms): 3.1 min (9 k-points, spin-polarised, light settings) and 7.0 min (24 k-points) on 32 vCPUs.", "The learned potential PET-OMat, finite-difference Hessian to precondition DFT's relaxation (32 atoms): 14 s on 4 vCPUs (Intel Xeon).", "VASP, optB86b-vdW relaxation (32 atoms, 9 k-points, 3 steps): 9.6 min on 32 vCPUs (Intel Xeon).", "VASP, optB86b-vdW single point with band energies (32 atoms, 12 k-points, bands at 78 k-points): 19 min on 32 vCPUs (AMD EPYC).", "Together these used 21 vCPU-hours."]}}